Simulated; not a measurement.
{"formula": "MgAl2O4", "space_group": "Pnma", "property": "Seebeck coefficient against doping and temperature", "of": {"carriers": "electrons"}, "method": {"name": "Boltzmann equation at a constant relaxation time, on r²SCAN's bands with spin–orbit coupling", "program": "The DFT code and BoltzTraP2 26.3.1", "known_error": "In our only tests with gaps over 1 eV in r²SCAN, on three oxides and TiCoSb, whose gaps reach 2.2 eV, it fell short of all 14 measured coefficients, typically by a third. Our checks add no k-points between the lines that a note describes, so a value can occasionally be off by several times what they show, above all where many bands cross near an edge, as in a supercell."}, "notes": ["Each mass is that of one parabolic band with as many electrons and the same conductivity or Seebeck coefficient.", "The values without an axis are for grains of all orientations side by side.", "While one sign of carrier conducts, the coefficient depends on how the relaxation time changes with energy, and not on its length. The second set of values has scattering in proportion to the density of states, which in doped crystals missed measurements by more, nearly always falling short, and sometimes had the wrong sign.", "The highest power factor is sought among the dopings of 10¹⁷ to 10²¹ per cm³ that give the coefficient the carriers' own sign, and leave the Fermi level within 0.5 eV of the gap.", "Doping only moves the Fermi level in the static crystal's bands, which is crude at 10²¹ per cm³. Phonon drag and polarons are left out, and whether the crystal can be so doped or so heated isn't calculated.", "The remaining notes are on the crystal's structure and ground state.", "The measured crystal that matches it was made under high pressure, and may be only metastable at normal pressure.", "A real form can lie above another if it is made at high pressure or temperature. DFT can also misrank two forms, as r²SCAN puts rutile above anatase, and hcp Co above bcc.", "The gap in r²SCAN is typically 20 to 30% too narrow, by our tests."], "structure": {"cell": {"a": 8.661, "b": 2.784, "c": 9.932}, "sites": [["Mg", "4c", 0.2451, 0.25, 0.1524], ["Al", "4c", 0.0585, 0.25, 0.3834], ["Al", "4c", 0.0868, 0.25, 0.8967], ["O", "4c", 0.0883, 0.25, 0.5706], ["O", "4c", 0.2992, 0.25, 0.8315], ["O", "4c", 0.3799, 0.25, 0.5292], ["O", "4c", 0.4638, 0.25, 0.2838]], "relaxed_in": "r²SCAN", "starting_structure": "a measured one from the Crystallography Open Database"}, "values": {"net_doping_per_cm3": [1e+18, 1e+19, 1e+20, 1e+21], "seebeck_coefficient_microvolt_per_K": {"300 K": [-373, -185, -55, null], "600 K": [-463, -269, -103, null], "900 K": [-517, -320, -142, null]}, "seebeck_coefficient_with_scattering_by_density_of_states_microvolt_per_K": {"300 K": [-329, -146, -34, null], "600 K": [-416, -224, -69, null], "900 K": [-468, -272, -101, null]}, "seebeck_coefficient_by_axis_microvolt_per_K": {"a": {"300 K": [-373, -185, -55, null], "600 K": [-463, -269, -103, null], "900 K": [-516, -320, -142, null]}, "b": {"300 K": [-373, -185, -55, null], "600 K": [-463, -269, -103, null], "900 K": [-517, -321, -142, null]}, "c": {"300 K": [-373, null, -54, null], "600 K": [-463, -268, -103, null], "900 K": [-516, -320, -142, null]}}, "conductivity_over_relaxation_time_1e18_per_ohm_m_s": {"300 K": [0.071, 0.7, 6.7, null], "600 K": [0.069, 0.69, 6.6, null], "900 K": [0.067, 0.67, 6.5, null]}, "conductivity_over_relaxation_time_by_axis_1e18_per_ohm_m_s": {"a": {"300 K": [0.071, 0.7, 6.7, null], "600 K": [0.069, 0.69, 6.6, null], "900 K": [0.067, 0.67, 6.5, null]}, "b": {"300 K": [0.072, 0.72, 6.8, null], "600 K": [0.07, 0.7, 6.7, null], "900 K": [0.069, 0.68, 6.6, null]}, "c": {"300 K": [0.069, null, 6.5, null], "600 K": [0.067, 0.67, 6.4, null], "900 K": [0.065, 0.65, 6.3, null]}}, "fermi_level_above_the_conduction_band_bottom_eV": {"300 K": [-0.05, 0.03, 0.19, null], "600 K": [-0.15, -0.02, 0.18, null], "900 K": [-0.27, -0.09, 0.16, null]}, "conductivity_mass_in_electron_masses": {"300 K": [0.4, 0.4, 0.42, null], "600 K": [0.41, 0.41, 0.43, null], "900 K": [0.42, 0.42, 0.44, null]}, "seebeck_mass_in_electron_masses": {"300 K": [0.39, 0.39, 0.4, null], "600 K": [0.4, 0.4, 0.4, null], "900 K": [0.4, 0.4, 0.41, null]}, "highest_power_factor_over_relaxation_time_1e10_W_per_m_K2_s": {"300 K": null, "600 K": 7.2, "900 K": 13}, "doping_at_that_power_factor_per_cm3": {"300 K": null, "600 K": 6e+19, "900 K": 1e+20}, "seebeck_coefficient_at_that_power_factor_microvolt_per_K": {"300 K": null, "600 K": -136, "900 K": -134}, "gap_of_these_bands_eV": 6.24}, "ground_state": {"method": "r²SCAN", "program": "dft", "energy_above_hull_meV_per_atom": 90, "magnetic_order": "none"}, "notes_on_the_results": {"notes": ["The bands have a gap of 6.24 eV, against a gap of 6.24 eV without spin–orbit coupling.", "Within 0.3 eV of their bottom, the conduction bands have minima at Γ (one valley).", "The sums count the calculated bands' states within 1.2 eV of the band edges, with BoltzTraP2's limit on the Fermi function's argument (fd._FD_XMAX) set to 60. For the second set, our script finds the mean squared velocity at each energy in bins of 0.005 meV, on up to eight randomly shifted k-meshes.", "BoltzTraP2 interpolated the bands from 351 k-points that symmetry leaves distinct, and misses further points near the edges by about 1 meV. The crystal's lattice planes lie up to 9.9 Å apart, so each k-point near a band edge was put on a line of 12 across the zone, at right angles to those planes. As a check, the sums were repeated with lines of half as many, and with a Fourier series that is smoother from one line to the next, each time with other random shifts. That changes the given tables of Seebeck coefficients and conductivities by 5% or less, with a coefficient's size taken as at least 86 μV/K and at most 500. Any that it changes by over 5%, or doesn't give, is null, as is an axis's coefficient wherever its conductivity is. So is any mass or power factor that rests on one, or itself changes by over 10%, or whose best doping isn't settled.", "A Seebeck coefficient is also null where the Fermi level would lie over 0.5 eV beyond the gap, which wasn't calculated.", "The remaining notes are on the crystal's structure and ground state.", "The crystal lies 90 meV per atom above another structure of this formula, a measured one (COD 9005807) in space group Fd-3m."]}, "run_times": {"this_property": ["r²SCAN+SOC single point with band energies, 4 runs (28 atoms, 40 k-points): from 23 s (bands at 33 k-points) to 2.5 min (bands at 222 k-points) on 16 vCPUs, summing to 4.1 min.", "BoltzTraP2, band interpolation and Boltzmann transport, 3 runs (28 atoms, 19 bands): from 19 s (351 irreducible k-points) to 22 s (231 irreducible k-points) on 4 vCPUs (AMD EPYC), summing to 61 s.", "BoltzTraP2, band interpolation and search for valleys (28 atoms, 19 bands, 135 irreducible k-points): 3 s on 4 vCPUs (AMD EPYC).", "Together these used 70 vCPU-minutes."]}}